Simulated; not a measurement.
{"material": "amorphous Ge₁₉Te₄₂S₃₉", "nominal_atomic_percent": {"Ge": 19.0, "S": 39.0, "Te": 42.0}, "how_its_cells_were_made": "A learned potential (a NEP) cooled 6 melts of about 100 atoms (starting temperature 1200 K) at 0.7 K/ps, under 0.3 GPa, and another, PET-MAD, annealed them. VASP, in r²SCAN+rVV10 without spin, then relaxed each glass's atoms and volume at 0 K. The melts were cooled under a load, which was chosen to bring six trial glasses near their measured densities. So fast a quench leaves more disorder than a real glass has, and the composition may really crystallise or unmix.", "caution": "Some of these results are doubtful; see the notes after them.", "cell": "Number 5 of 6. One cell's values scatter about the glass's.", "atoms_in_the_cell": {"Ge": 19, "S": 39, "Te": 42}, "structure": {"method": "A learned potential's quench, last relaxed in r²SCAN+rVV10 by our DFT code.", "cubic_cell_side_angstrom": 14.73, "positions_angstrom": {"Ge": [[4.04, 3.1, 5.22], [8.25, 10.74, 5.3], [8.57, 4.6, 2.0], [12.09, 3.4, 2.84], [9.62, 9.68, 12.35], [5.52, 7.85, 0.11], [5.83, 9.62, 2.99], [6.31, 2.14, 2.72], [1.88, 3.53, 7.96], [3.05, 6.0, 10.02], [4.82, 7.96, 12.0], [6.73, 14.48, 0.23], [9.48, 12.52, 13.9], [5.03, 5.25, 2.57], [14.66, 10.18, 0.47], [6.9, 8.31, 6.01], [2.1, 9.42, 2.35], [5.42, 7.03, 8.84], [12.48, 11.13, 13.44]], "S": [[5.91, 8.76, 10.18], [5.62, 12.68, 14.3], [8.49, 2.39, 2.27], [6.85, 10.28, 7.04], [3.31, 7.22, 8.14], [3.62, 5.08, 4.28], [2.69, 7.33, 11.74], [4.04, 10.52, 2.02], [11.83, 2.47, 0.82], [6.05, 6.49, 13.16], [8.03, 10.89, 11.28], [14.68, 11.45, 13.35], [8.78, 12.75, 11.76], [9.29, 10.38, 14.44], [0.99, 1.58, 8.11], [12.47, 9.75, 0.49], [4.62, 9.48, 13.61], [7.03, 11.43, 3.54], [2.51, 1.66, 4.61], [5.14, 8.24, 4.61], [6.92, 6.51, 7.29], [4.07, 3.56, 7.4], [8.65, 4.93, 14.51], [7.1, 5.68, 3.28], [7.11, 8.61, 1.45], [1.6, 4.37, 10.03], [11.61, 10.33, 11.57], [0.91, 4.92, 6.49], [8.77, 13.75, 0.85], [5.18, 5.25, 10.16], [5.01, 3.38, 1.39], [9.5, 7.46, 12.22], [1.34, 8.47, 0.43], [5.76, 0.07, 2.24], [6.16, 2.43, 4.91], [11.62, 13.11, 13.92], [3.96, 6.81, 1.38], [8.81, 8.57, 4.9], [0.69, 11.19, 2.31]], "Te": [[0.94, 4.51, 0.89], [2.81, 0.04, 6.52], [8.25, 1.27, 7.42], [12.65, 9.98, 5.01], [11.91, 9.03, 7.49], [12.41, 13.69, 2.88], [10.14, 6.88, 14.56], [8.65, 4.06, 10.34], [10.97, 2.04, 4.76], [7.92, 13.35, 7.85], [14.45, 11.13, 9.64], [13.53, 5.58, 7.47], [14.3, 8.27, 8.6], [1.6, 11.06, 6.22], [1.14, 2.18, 14.04], [12.6, 4.25, 11.79], [9.7, 1.43, 9.86], [11.68, 13.72, 9.14], [4.71, 2.17, 12.53], [13.35, 1.78, 6.06], [7.28, 1.74, 13.4], [2.02, 0.0, 0.91], [13.1, 5.81, 14.34], [4.89, 1.34, 9.94], [1.61, 7.82, 4.34], [10.02, 12.41, 6.01], [13.38, 0.55, 10.61], [14.23, 12.75, 7.3], [2.24, 11.68, 10.61], [10.13, 4.98, 8.22], [12.21, 3.2, 8.99], [10.74, 5.71, 2.88], [3.47, 12.57, 4.82], [13.69, 7.75, 3.75], [14.64, 3.7, 3.35], [3.66, 12.15, 8.26], [3.31, 13.27, 13.71], [11.57, 1.58, 12.43], [13.54, 0.72, 0.97], [13.81, 7.13, 12.13], [14.45, 14.26, 4.56], [5.5, 13.4, 10.16]]}}, "density": {"method": "The volume that VASP's r²SCAN+rVV10 gave after the learned potential's quench.", "known_error": "It was about 4% under the measured density in 32 chalcogenide glasses and films.", "g_per_cm3": 4.15}, "thermal_conductivity": {"method": "Calculated by the harmonic theory of Allen and Feldman, in r²SCAN+rVV10 without spin, by our plane-wave PAW DFT code. That relaxed the cell's atoms again at its volume, to 0.003 eV/Å, and found its force constants by perturbation theory, at 300 eV and Γ. They were interpolated to 4×4×4 wavevectors, with the long-ranged forces of the Born charges. A mode's diffusivity sums its couplings to the others by the heat flux, and we gave that sum's delta function a Gaussian's standard deviation of 0.42 meV, which is four spacings of the lower half of the modes. The modes have Bose–Einstein statistics, and the structure is frozen at every temperature. Anharmonicity, the long free paths of sound waves, any electrons' heat and a film's interfaces are left out.", "known_error": "It usually reads low, and it failed its check on changes. For about 35 chalcogenide glasses and films at room temperature, it gave a median of about 0.75 of the measured value, and 0.6 to 1.15 for eight in ten. Most bulk selenides read about 0.7, as did Ge₂Sb₂Te₅, the best-measured film, while one laboratory's films and two Te-rich glasses mostly read high. It followed the changes among bulk Ge–Ga–Se glasses, but among like tellurides it did worse than assuming none. Other temperatures are unchecked, and many such glasses soften or crystallise below 600 K.", "cautions": ["Some of these results are doubtful; see the notes after them."], "at_300_k_w_per_m_k": 0.136, "along_x_y_and_z_at_300_k_w_per_m_k": [0.133, 0.135, 0.141], "by_temperature_w_per_m_k": {"100 K": 0.12, "150 K": 0.129, "200 K": 0.133, "250 K": 0.135, "300 K": 0.136, "400 K": 0.138, "500 K": 0.139, "600 K": 0.139}, "notes_on_the_results": {"cautions": ["In this cell, some interpolated modes away from Γ are imaginary, and are left out."]}}, "dielectric_response": {"method": "Perturbation theory in r²SCAN+rVV10 by our DFT code, on one shifted k-point, with the ions' part from the harmonic modes at Γ. One soft mode can dominate that part in a cell.", "known_error": "These weren't checked against measurements, and defect levels in a quenched cell's gap can inflate them. In 99 chalcogenide cells the electronic constant was a median 6% above that of a method in VASP, and the static one 9%. In this cell, the program warned that the k-points may be too few for this response.", "electronic_dielectric_constant": 9.68, "static_dielectric_constant": 32.5, "mean_born_charges_e": {"Ge": 2.73, "S": -1.5, "Te": 0.16}}, "notes_on_the_results": {"caution": ["Some or all of this glass's cells have partly unmixed, into domains about as wide as a cell. So the values can depend on the cell's size, and needn't be a uniform glass's. "]}, "run_times": ["r²SCAN+rVV10 relaxation, perturbation theory with a field and Allen–Feldman sums in our DFT code (100 atoms): 916 s on 16 vCPUs (AMD EPYC)."]}